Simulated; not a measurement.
{"formula": "CaGa2S4", "space_group": "Fddd", "property": "point defect", "of": {"defect": "Ni on Ga's site", "site": ["Ga", "32h", 0.1243, 0.2617, 0.7507]}, "method": {"name": "HSE06 supercell at one k-point, with the atoms held where r²SCAN left them after a search in PBEsol, and corrected for its size", "program": "VASP 6.6.1, with our DFT code for the band gap and the permittivities, and pydefect 0.10.1 for the correction", "known_error": "Twelve levels of V to Ni in five semiconductors, none an oxide or halide, lay 0.2 eV too near the valence band on average and up to 0.75."}, "notes": ["VASP then ran HSE06 on five of the defect's structures and on the perfect cell, with the atoms held. Those are the states that were stable in r²SCAN or might become so, with any other spin that lay lowest in PBEsol but that neither of the two could hold, and the hybrid hasn't tested any other charge. The valence-band top is the perfect cell's highest level, moved by r²SCAN's step from its k-point to the true top, and the gap of 4.0 eV is HSE06's by our DFT code.", "Where Ni has a partly filled d or f shell, its levels are less sure, since its structures and spins come from semilocal functionals, and a hybrid too can misplace such a shell.", "Only the nearest neighbours are listed, so longer bonds may be left out.", "The remaining notes are on the crystal's structure and ground state.", "The gap in r²SCAN is typically 20 to 30% too narrow, by our tests."], "caution": "Some of these results are doubtful; see the notes after them.", "structure": {"origin_choice": 2, "cell": {"a": 12.15, "b": 20.129, "c": 20.23}, "sites": [["Ca", "8a", 0.125, 0.125, 0.125], ["Ca", "8b", 0.125, 0.125, 0.625], ["Ca", "16g", 0.125, 0.125, 0.3728], ["Ga", "32h", 0.0861, 0.3043, 0.2498], ["Ga", "32h", 0.1243, 0.2617, 0.7507], ["S", "32h", 0.0008, 0.3439, 0.4986], ["S", "32h", 0.0015, 0.2502, 0.6653], ["S", "32h", 0.0014, 0.0002, 0.9147], ["S", "32h", 0.0158, 0.0814, 0.7512]], "relaxed_in": "r²SCAN", "starting_structure": "a calculated one from the Materials Project"}, "values": {"host_band_gap_eV": 3.95, "stable_charges": [1, 0, -1, -2], "transition_levels": [{"charges": "+1/0", "above_valence_band_eV": 0.21, "below_conduction_band_eV": 3.74}, {"charges": "0/-1", "above_valence_band_eV": 0.89, "below_conduction_band_eV": 3.06}, {"charges": "-1/-2", "above_valence_band_eV": 3.36, "below_conduction_band_eV": 0.59}]}, "ground_state": {"method": "r²SCAN", "program": "our DFT code", "energy_above_hull_meV_per_atom": 0, "magnetic_order": "none"}, "notes_on_the_results": {"notes": ["Charges from +1 to −3 were calculated, in a supercell of 56 atoms whose images lie 11.8 Å apart. There, at one mean-value k-point, away from Γ, VASP relaxed 28 defect structures with PBEsol, and then, with r²SCAN, the best at each charge that the defect held. A relaxation stops, often at its first step in the second functional, once it is predicted to gain under 4 meV more in the first or 8 meV in the second, and that gain is counted. One that runs out of steps may have up to 50 meV left. The size correction (after Kumagai and Oba) uses a static permittivity of 8.9 to 11.3 by axis. Of two sites it is on the one that is lowest at a charge of −1, by 0.03 eV in PBEsol. Its other charges were started only there, and on another site its levels may differ.", "As the Fermi level rises through the gap, the defect's charge goes from +1 to 0, then −1, then −2. (+1/0) lies 0.21 eV above the valence-band top and 3.74 eV below the conduction-band bottom. (0/−1) lies 0.89 eV above the valence-band top and 3.06 eV below the conduction-band bottom. (−1/−2) lies 3.36 eV above the valence-band top and 0.59 eV below the conduction-band bottom.", "Counting from the valence-band top, the study from r²SCAN's energies, in the same gap, has (+1/0) at 0.57 eV; (0/−1) at 1.29 eV; (−1/−2) at 3.30 eV.", "At a charge of −1, with two unpaired electrons and 86% of the atoms' spin on one Ni, it has 4 S at 2.23 to 2.31 Å, where Ga had 4 S at 2.25 to 2.30 Å. At a charge of −2, with one unpaired electron and 95% of the atoms' spin on one Ni, it has 4 S at 2.23 to 2.32 Å, where Ga had 4 S at 2.25 to 2.30 Å. At a charge of 0, with three unpaired electrons and 67% of the atoms' spin on one Ni, it has 4 S at 2.19 to 2.24 Å, where Ga had 4 S at 2.25 to 2.30 Å. At a charge of +1, it has 4 S at 2.13 Å, where Ga had 4 S at 2.25 to 2.30 Å.", "In r²SCAN another spin lay about as low at a charge of 0. The hybrid may not have been run with that spin, so such a charge may be more stable than it seems here.", "HSE06 often makes so wide a gap too narrow, by a few tenths of an eV or, in the widest, by over 2 eV, so levels may lie further from one edge or both than is given, and one just inside the true gap may be missed."]}, "run_times": {"this_property": ["Our DFT code, r²SCAN single point (56 atoms, 2×2×2 k-mesh): 32 s on 4 vCPUs (AMD EPYC).", "Our DFT code, HSE06 single point with band energies (56 atoms, 4 k-points, bands at 4 k-points): 9.2 min on 32 vCPUs (AMD EPYC).", "Our DFT code, r²SCAN single point with band energies (56 atoms, 3×3×3 k-mesh, bands at 4 k-points): 23 s on 16 vCPUs (AMD EPYC).", "Our DFT code, r²SCAN DFPT Γ-point phonons, permittivity and Born charges with their ground state (56 atoms, 2×2×2 k-mesh, further k-points of its own for the field's response): 4.0 min on 16 vCPUs (AMD EPYC).", "pydefect, finite-size charge corrections, 33 runs: 2 to 3 s each on 4 vCPUs, summing to 74 s.", "Its runs, timed or not, include those on the perfect crystal, and the semilocal search for the defect's structures."]}}